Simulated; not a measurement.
{"formula": "As2Te", "space_group": "P-3m1", "property": "Bader charges", "method": {"name": "r²SCAN+rVV10, with Bader's analysis of the density", "program": "our DFT code", "known_error": "In our tests on over 100 crystals, our DFT code's and VASP's mean charges of an element differed by 0.01 e in the median, and by about 0.3 e at most, in perchlorates, where our DFT code's match a calculation with all the electrons."}, "notes": ["Sites are numbered by element in the order of the structure's list, and are given only where an element's atoms differ by 0.05 e or more.", "A Bader charge is not an oxidation state: in a salt it's usually smaller, and in an alloy it also counts how the atoms share the space.", "Our own script averages the atoms' charges, and gives any maximum of the density on a bond between two like atoms of a non-metal or metalloid to those atoms.", "Electrons between the atoms, as in an electride, count as an atom's unless the density has a maximum there.", "The values leave out spin–orbit coupling."], "values": {"mean_charges_e": {"As": 0.05, "Te": -0.1}, "charges_of_unlike_sites_e": {"As1": -0.02, "As2": 0.17, "As3": 0.0, "Te1": -0.19, "Te2": -0.05}, "mean_basin_volumes_Å3": {"As": 22.2, "Te": 30.4}}, "structure": {"cell": {"a": 3.925, "c": 16.829}, "sites": [["As", "2c", 0, 0, 0.3639], ["As", "2d", "1/3", "2/3", 0.1129], ["As", "2d", "1/3", "2/3", 0.4371], ["Te", "1a", 0, 0, 0], ["Te", "2d", "1/3", "2/3", 0.7901]], "relaxed_in": "r²SCAN+rVV10", "starting_structure": "a calculated one from the Alexandria database"}, "ground_state": {"method": "r²SCAN+rVV10", "program": "our DFT code", "energy_above_hull_meV_per_atom": 51, "magnetic_order": "none"}, "run_times": {"this_property": ["Our DFT code, r²SCAN+rVV10 single point with Bader charges (9 atoms, 441 k-points): 29 s on 4 vCPUs (AMD EPYC)."]}}